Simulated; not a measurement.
{"formula": "Sr4Bi2O", "space_group": "I4mm", "property": "electronic permittivity and Born charges", "method": {"name": "HSE06 perturbation theory, with the ions held, on the structure from r²SCAN+rVV10", "program": "dft", "known_error": "In our tests of HSE06 on 19 crystals without moments, the electronic permittivity was typically 2% from the measured one, and at worst 35% too low."}, "notes": ["Those differ slightly, which adds to the error of any difference between the runs, and can by itself fail a check.", "The indices and the reflectance, at normal incidence, hold well below the gap and above the vibrations, and the polarisability is by Clausius and Mossotti's relation. A single permittivity is a mean over directions, and the single index and the reflectance follow from the mean electronic permittivity. The principal indices are listed lowest first, and the birefringence is their spread.", "Tensors have x along a and y in the plane of a and b, and a Born tensor is that of the atom at its site's listed position, with a row for each direction of the field. An element's sites are numbered in the structure's order.", "The structure's stability wasn't tested in HSE06.", "The values leave out spin–orbit coupling.", "The remaining notes are on the crystal's structure and ground state.", "Without spin–orbit coupling, the gap in r²SCAN+rVV10 of a compound of Pb, Bi or Po can be far wider than the real one, as it is in PbTe and Bi₂Te₃.", "With spin–orbit coupling a gap in r²SCAN+rVV10 is usually too narrow, so it needn't be nearer the real one than the gap without."], "caution": "Some of these results are doubtful; see the notes after them.", "values": {"electronic_permittivity": 8.01, "refractive_index": 2.83, "principal_refractive_indices": [2.764, 2.864, 2.864], "birefringence": 0.099, "reflectance_below_the_gap": 0.228, "electronic_polarisability_Å3_per_formula_unit": 36.6, "electronic_permittivity_tensor": [[8.2, 0, 0], [0, 8.2, 0], [0, 0, 7.64]], "born_charges_e": [{"site": "Sr1", "mean": 2.38, "tensor": [[2.47, 0, 0], [0, 2.47, 0], [0, 0, 2.21]]}, {"site": "Sr2", "mean": 2.32, "tensor": [[2.45, 0, 0], [0, 2.45, 0], [0, 0, 2.08]]}, {"site": "Sr3", "mean": 2.28, "tensor": [[2.63, 0, 0], [0, 1.96, 0], [0, 0, 2.23]]}, {"site": "Bi1", "mean": -3.0, "tensor": [[-3.01, 0, 0], [0, -3.01, 0], [0, 0, -2.99]]}, {"site": "Bi2", "mean": -3.01, "tensor": [[-3.07, 0, 0], [0, -3.07, 0], [0, 0, -2.89]]}, {"site": "O", "mean": -3.24, "tensor": [[-3.43, 0, 0], [0, -3.43, 0], [0, 0, -2.87]]}]}, "structure": {"cell": {"a": 4.995, "c": 17.521}, "sites": [["Sr", "2a", 0, 0, 0], ["Sr", "2a", 0, 0, 0.3353], ["Sr", "4b", 0, 0.5, 0.1631], ["Bi", "2a", 0, 0, 0.5253], ["Bi", "2a", 0, 0, 0.8028], ["O", "2a", 0, 0, 0.1549]], "relaxed_in": "r²SCAN+rVV10", "starting_structure": "a calculated one from the Materials Project"}, "ground_state": {"method": "r²SCAN+rVV10", "program": "dft", "energy_above_hull_meV_per_atom": 0, "magnetic_order": "none"}, "notes_on_the_results": {"notes": ["The field's first k-mesh was too coarse, so HSE06's response is from a finer one.", "Where the gap without exact exchange is narrow or closed, as it is here, HSE06's electronic permittivity can be far off."]}, "run_times": {"this_property": ["HSE06 single point (7 atoms, 36 k-points): 13 s on 16 vCPUs (AMD EPYC).", "HSE06 DFPT permittivity and Born charges with their ground state (7 atoms, 36 k-points): 9.4 min on 16 vCPUs (AMD EPYC).", "r²SCAN DFPT permittivity and Born charges with their ground state (7 atoms, 36 k-points): 74 s on 4 vCPUs (AMD EPYC).", "r²SCAN DFPT permittivity and Born charges with their ground state (7 atoms, 100 k-points, further k-points of its own for the field's response): 29 s on 16 vCPUs (AMD EPYC).", "HSE06 DFPT permittivity and Born charges with their ground state (7 atoms, 147 k-points, further k-points of its own for the field's response): 7.8 min on 32 vCPUs (AMD EPYC).", "Together these used 6.9 vCPU-hours."]}}